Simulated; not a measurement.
{"formula": "RuGa3", "space_group": "P4_2/mnm", "property": "self-trapping of a carrier as a small polaron", "of": {"carrier": "hole"}, "method": {"name": "r²SCAN supercell at one k-point, searched from several distortions in PBEsol, with the carrier's self-interaction avoided by taking its energy from an orbital of the distorted, neutral cell and its forces from a run with a twentieth of it", "program": "VASP 6.6.1, with our DFT code for the permittivities", "known_error": "In 34 cases in oxides and halides, of which only three were free holes, it agreed with measurement on whether a carrier traps itself."}, "notes": ["The remaining notes are on the crystal's structure and ground state.", "In an intermetallic compound, boride, carbide or silicide of a transition metal, the gap in r²SCAN can be too wide as well as too narrow."], "caution": "Some of these results are doubtful; see the notes after them.", "structure": {"cell": {"a": 6.461, "c": 6.727}, "sites": [["Ru", "4f", 0.1598, 0.1598, 0], ["Ga", "4c", 0, 0.5, 0], ["Ga", "8j", 0.3455, 0.3455, 0.2655]], "relaxed_in": "r²SCAN", "starting_structure": "a measured one from the Crystallography Open Database"}, "values": {"trapping_energy_eV": 0.0}, "ground_state": {"method": "r²SCAN", "program": "our DFT code", "energy_above_hull_meV_per_atom": 0, "magnetic_order": "none"}, "notes_on_the_results": {"notes": ["The supercell has 64 atoms, and its images lie 11.3 Å apart. In that cell, at one mean-value k-point, away from Γ, VASP relaxed four starting distortions with PBEsol, in which none bound the hole, and then the likeliest of them with r²SCAN. In r²SCAN, at that k-point, the undistorted cell's highest filled orbital is 52% on Ru and 48% on Ga, counting only what lies within spheres about the atoms.", "No self-trapped hole was found. From the likeliest starting structure it spread too far to count as localised in both functionals, even when the forces that it exerts on the atoms were artificially increased. So the trapping energy is given as 0. A large polaron, wider than the cell, isn't ruled out.", "A starting distortion around a single atom was calculated for Ga and Ru. Much of the valence-band top lies on Ru."]}, "run_times": {"this_property": ["Our DFT code, r²SCAN single point (16 atoms, 36 k-points): 17 s on 4 vCPUs (Intel Xeon).", "Our DFT code, r²SCAN DFPT Γ-point phonons, permittivity and Born charges with their ground state (16 atoms, 5×5×5 k-mesh, further k-points of its own for the field's response): 2.9 min on 16 vCPUs (AMD EPYC)."]}}